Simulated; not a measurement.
{"formula": "LiTaO3", "space_group": "R3c", "property": "an insulator's quasiparticle gap, with spin–orbit coupling", "method": {"name": "G₀W₀ with spin–orbit coupling, starting from the crystal as relaxed in r²SCAN", "program": "dft", "run_in": "G₀W₀ with spin–orbit coupling", "as_run": ["G₀W₀ from r²SCAN, by the DFT code, on the structure that r²SCAN relaxed in the DFT code, with the screening's full dependence on frequency and without phonons. Each band edge is then moved as spin–orbit coupling moves it in r²SCAN."], "by_quantity": ["band gap, least direct gap: G₀W₀ from r²SCAN, plus r²SCAN's shift by spin–orbit coupling"], "in_general": "One step of many-body perturbation theory corrects the band edges, usually r²SCAN's. With elements beyond Ni, each then moves as spin–orbit coupling moves it in r²SCAN. Excitons and phonons are left out. On 23 heavy-atom crystals it missed measured gaps by 0.2 eV on average and 0.9 at worst, mostly too wide. Beyond those, CsF's was 0.8 too narrow. Copper's filled d levels make gaps about 1 eV too narrow, probably partly because our basis is incomplete. The DFT code calculates the quasiparticle levels, and r²SCAN's with and without the coupling. Our own scripts extrapolate the first in plane waves and k-points, interpolate them onto the crystal's denser bands, and add the coupling's effect.", "caveats": ["No parameter was fitted to measurement, but r²SCAN is G₀W₀'s usual start here because it came nearest to measured gaps in tests, which may have included this crystal."]}, "notes": ["G₀W₀ from r²SCAN, by the DFT code, on the structure that r²SCAN relaxed in the DFT code, with the screening's full dependence on frequency and without phonons. Each band edge is then moved as spin–orbit coupling moves it in r²SCAN."], "caution": "Some of these results are doubtful; see the notes after them.", "values": {"band_gap_by_G₀W₀_plus_r²SCAN's_shift_by_spin–orbit_coupling_in_eV": 5.77, "least_direct_gap_by_G₀W₀_plus_r²SCAN's_shift_by_spin–orbit_coupling_in_eV": 5.8, "excess_of_the_least_direct_gap_over_the_band_gap_by_G₀W₀_plus_r²SCAN's_shift_by_spin–orbit_coupling_in_eV": 0.03}, "structure": {"cell": {"a": 5.136, "c": 13.8}, "sites": [["Li", "6a", 0, 0, 0], ["Ta", "6a", 0, 0, 0.2168], ["O", "18b", 0.0471, 0.3437, 0.2856]], "relaxed_in": "r²SCAN", "starting_structure": "a measured one from the Crystallography Open Database"}, "notes_on_the_results": {"notes": ["Band gap in G₀W₀, with spin–orbit coupling: 5.77 eV, indirect, from a point near k = (0, 0, 0.5) to Γ. At their nearest, the two edges' k-points lie 0.23 Å⁻¹ apart. The least direct gap is 5.80 eV, at Γ. Here k is in the reciprocal axes of the conventional cell. Without the coupling the band gap is 5.89 eV. The steps and the error that follow are of that gap.", "In r²SCAN, G₀W₀'s two edge states lie 4.36 eV apart. With bare exact exchange in place of r²SCAN's exchange and correlation they would lie 14.7 eV apart, so screening takes back 8.8 eV. The quasiparticles' weights Z are 0.76 at the top and 0.81 at the bottom.", "Convergence: 64 k-points, with the screening and the empty bands cut off at 100 eV, give an unconverged 5.59 eV. Extrapolating the mesh, from 27 and 64 points, changes that by 0.00 eV. Extrapolating the basis, by runs with harder PAW files and cutoffs of up to 400 eV on a coarser mesh, and by a remainder that is fitted to higher cutoffs in small cells, changes it by +0.30 eV. An edge lies between the mesh's points, where the correction is interpolated. The numerical error is about ±0.06 eV, mostly from the basis."], "on_the_method": {"caveats": ["An edge lies between the mesh's points, where the correction is interpolated. The numerical error is about ±0.06 eV, mostly from the basis."], "uncertainty_of_the_calculation": {"band gap": "0.06 eV"}}}, "run_times": {"this_calculation": ["G₀W₀@r²SCAN quasiparticle energies with their ground state, 5 runs (10 atoms): from 4 s (4 k-points, 273 bands, 100 eV screening cutoff) to 29 s (4×4×4 k-mesh, 273 bands, 100 eV screening cutoff) on 4 vCPUs (AMD EPYC), summing to 64 s.", "G₀W₀@r²SCAN quasiparticle energies with their ground state (10 atoms, 4 k-points, 1,957 bands, 400 eV screening cutoff): 10 s on 16 vCPUs (AMD EPYC).", "r²SCAN single point with band energies, 2 runs (10 atoms, 108 k-points): 4 s (bands at 5 k-points) and 7 s (bands at 3 k-points) on 4 vCPUs.", "r²SCAN+SOC single point with band energies (10 atoms, 108 k-points, with a search for the band edges over many further k-points): 12 s on 16 vCPUs (AMD EPYC).", "Together these used 11 vCPU-minutes."]}}